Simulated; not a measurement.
{"formula": "YIrGe2", "space_group": "Immm", "property": "Raman spectrum", "method": {"name": "harmonic modes at Γ, from force constants by perturbation theory in r²SCAN", "program": "The DFT code, with our own scripts for the modes and their symmetries", "known_error": "In our tests on 8 metals, half of 23 measured Raman lines were met within 2.1%, but three were 13 to 15% off."}, "notes": ["Only a few kinds of bond are examined in naming a mode's motion, so it may also stretch others.", "The lines' areas aren't calculated.", "The k-points can move a metal's low modes far: in our tests a denser mesh raised one by half in one metal, and made a large imaginary one real in another.", "The values leave out spin–orbit coupling."], "caution": "Some of these results are doubtful; see the notes after them.", "values": {"lines_allowed_by_symmetry": 24, "strongest_line_cm-1": null, "strongest_line_percent_of_area": null, "strongest_line_efficiency_1e-9_per_cm_per_sr": null, "total_efficiency_1e-9_per_cm_per_sr": null, "lines": [{"frequency_cm-1": 67, "symmetry": "B2g", "kinetic_energy_and_motion": "Ge 50%, Ir 49%"}, {"frequency_cm-1": 89, "symmetry": "B1g", "kinetic_energy_and_motion": "Ir 71%, Y 16%"}, {"frequency_cm-1": 90, "symmetry": "B2g", "kinetic_energy_and_motion": "Ge 74%, Ir 15%"}, {"frequency_cm-1": 93, "symmetry": "B3g", "kinetic_energy_and_motion": "Ir 70%, Ge 29%"}, {"frequency_cm-1": 94, "symmetry": "Ag", "kinetic_energy_and_motion": "Y 94%"}, {"frequency_cm-1": 107, "symmetry": "B2g", "kinetic_energy_and_motion": "Ge 65%, Y 19%, Ir 16%"}, {"frequency_cm-1": 110, "symmetry": "B3g", "kinetic_energy_and_motion": "Y 82%"}, {"frequency_cm-1": 113, "symmetry": "B1g", "kinetic_energy_and_motion": "Y 84%"}, {"frequency_cm-1": 124, "symmetry": "Ag", "kinetic_energy_and_motion": "Y 48%, Ir 29%, Ge 23%"}, {"frequency_cm-1": 128, "symmetry": "B3g", "kinetic_energy_and_motion": "Ir 77%, Ge 15%"}, {"frequency_cm-1": 131, "symmetry": "B3g", "kinetic_energy_and_motion": "Y 49%, Ge 46%"}, {"frequency_cm-1": 134, "symmetry": "Ag", "kinetic_energy_and_motion": "Ir 78%, Ge 19%"}, {"frequency_cm-1": 150, "symmetry": "Ag", "kinetic_energy_and_motion": "Ir 58%, Y 36%"}, {"frequency_cm-1": 172, "symmetry": "B2g", "kinetic_energy_and_motion": "Y 58%, Ge 37%"}, {"frequency_cm-1": 172, "symmetry": "Ag", "kinetic_energy_and_motion": "Ge 79%, Ir 17%; stretches Ir–Ge"}, {"frequency_cm-1": 189, "symmetry": "B3g", "kinetic_energy_and_motion": "Ge 79%, Y 19%; stretches Ir–Ge"}, {"frequency_cm-1": 192, "symmetry": "B3g", "kinetic_energy_and_motion": "Ge 56%, Y 37%"}, {"frequency_cm-1": 221, "symmetry": "Ag", "kinetic_energy_and_motion": "Ge 93%; stretches Ge–Ge"}, {"frequency_cm-1": 230, "symmetry": "Ag", "kinetic_energy_and_motion": "Ge 81%; stretches Ge–Ge"}, {"frequency_cm-1": 237, "symmetry": "B3g", "kinetic_energy_and_motion": "Ge 91%; stretches Ir–Ge"}, {"frequency_cm-1": 244, "symmetry": "B3g", "kinetic_energy_and_motion": "Ge 76%, Ir 23%; stretches Ir–Ge"}, {"frequency_cm-1": 256, "symmetry": "B1g", "kinetic_energy_and_motion": "Ge 84%, Ir 16%; stretches Ir–Ge"}, {"frequency_cm-1": 264, "symmetry": "Ag", "kinetic_energy_and_motion": "Ge 94%; stretches Ge–Ge"}, {"frequency_cm-1": 264, "symmetry": "B2g", "kinetic_energy_and_motion": "Ge 74%; stretches Ir–Ge"}], "optical_modes_by_where_symmetry_allows_them": {"Raman": "8Ag + 3B1g + 5B2g + 8B3g", "infrared": "7B1u + 7B2u + 5B3u", "neither Raman nor infrared": "2Au"}}, "structure": {"cell": {"a": 4.267, "b": 8.836, "c": 16.075}, "sites": [["Y", "4g", 0, 0.2396, 0], ["Y", "4i", 0, 0, 0.2058], ["Ir", "8l", 0, 0.2485, 0.3546], ["Ge", "4i", 0, 0, 0.4224], ["Ge", "4j", 0.5, 0, 0.0767], ["Ge", "8l", 0, 0.346, 0.201]], "relaxed_in": "r²SCAN", "starting_structure": "a calculated one from the Materials Project"}, "ground_state": {"method": "r²SCAN", "program": "dft", "energy_above_hull_meV_per_atom": 0, "magnetic_order": "none"}, "notes_on_the_results": {"notes": ["In r²SCAN the crystal has no gap, so any laser would be in resonance.", "A separate calculation of its harmonic spectrum, by frozen waves, found no imaginary mode at its own wavevectors."]}, "run_times": {"this_property": ["r²SCAN DFPT Γ-point phonons with their ground state (16 atoms, 288 k-points): 31 min on 16 vCPUs (AMD EPYC)."]}}